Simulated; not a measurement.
{"formula": "Cs3Sb2I9", "space_group": "P-3m1", "property": "relaxed structure and ground state", "method": {"name": "revTPSS", "program": "VASP 6.6.1", "in_general": "The crystal is relaxed with density functional theory in VASP, a plane-wave PAW code, using revTPSS, a meta-GGA functional, with spin. DFT starts from a learned potential's guess (PET-MAD or PET-OMat) where that lies near the starting structure, and from the starting structure too where the guess goes far. A few collinear magnetic orders are tried wherever a moment survives, and the relaxation keeps the starting symmetry unless such an order lowers it. All this is at 0 K, for perfectly ordered crystals, without zero-point energy, spin–orbit coupling, a Hubbard U or long-range dispersion forces. VASP gives the energies, forces and stresses, and our own optimiser moves the atoms and the cell, with the stress corrected for the finite cutoff.", "caveats": ["Spin–orbit coupling, which is left out, may narrow this gap. In our tests on 207 iodides, pooled over methods from PBE and r²SCAN to hybrids and G₀W₀, it took 0.2 eV off the gap in the median, and up to 0.5.", "In our tests this functional took one or more elements, which it isn't run on, to energies that seem too low by over 0.1 eV per atom. A compound could do the same."]}, "structure": {"cell": {"a": 8.566, "c": 10.528}, "sites": [["Cs", "1a", 0, 0, 0], ["Cs", "2d", "1/3", "2/3", 0.3263], ["Sb", "2d", "1/3", "2/3", 0.8141], ["I", "3e", 0.5, 0, 0], ["I", "6i", 0.1695, 0.8305, 0.6651]], "relaxed_in": "revTPSS", "starting_structure": "a measured one from the Crystallography Open Database", "before_relaxation": {"space_group": "P-3m1", "cell": {"a": 8.435, "c": 10.39}, "sites": [["Cs", "1a", 0, 0, 0], ["Cs", "2d", "1/3", "2/3", 0.3257], ["Sb", "2d", "1/3", "2/3", 0.8096], ["I", "3e", 0.5, 0, 0], ["I", "6i", 0.1677, 0.8323, 0.6608]]}}, "values": {"volume_Å3_per_atom": 47.78, "density_g_per_cm3": 4.43, "formation_energy_eV_per_atom": -0.953, "band_gap_eV": 1.6, "least_direct_gap_eV": 1.61, "magnetic_order": "none"}, "measured": ["Measured at an unlisted temperature: a = 8.435 Å and c = 10.390 Å (Zhurnal Strukturnoi Khimii 40, 705, 1999; COD 1520793). The relaxed volume is 4.5% larger. In the measured cell, the relaxed fractional coordinates put every atom within 0.06 Å of its measured place."], "notes_on_the_results": {"notes": ["Relaxed Cs₃Sb₂I₉: space group P-3m1, 14 atoms in the primitive cell, 47.78 Å³ per atom, 4.43 g/cm³", "Neighbours: Cs1 has 12 I (6 at 4.28 and 6 at 4.33 Å) [CsI₁₂ cuboctahedron]. Cs2 has 12 I (3 at 4.23, 6 at 4.28 and 3 at 4.32 Å) [CsI₁₂ cuboctahedron]. Sb has 6 I (3 at 2.89 and 3 at 3.15 Å) [SbI₆ octahedron, angles 86 to 93°]. I1 has 2 Sb at 3.15 Å (180° apart) and 4 Cs (2 at 4.23 and 2 at 4.28 Å). I2 has 1 Sb at 2.89 Å and 4 Cs (2 at 4.28, 1 at 4.32 and 1 at 4.33 Å).", "Formation energy: −0.953 eV per atom, from bcc Cs (space group Im-3m), rhombohedral Sb (space group R-3m) and solid I₂ (space group Cmce).", "Magnetism: no moments survive from a start with parallel spins.", "Band gap (revTPSS): 1.60 eV, indirect, from a point near k = (0.13, 0, 0) to Γ. At their nearest, the two edges' k-points lie 0.11 Å⁻¹ apart. The least direct gap is 1.61 eV, at Γ. Spin–orbit coupling, which is left out, may narrow this gap. In our tests on 207 iodides, pooled over methods from PBE and r²SCAN to hybrids and G₀W₀, it took 0.2 eV off the gap in the median, and up to 0.5. Here k is in the reciprocal axes of the conventional cell."]}, "run_times": {"this_calculation": ["VASP, revTPSS single point (14 atoms, 9 k-points, spin-polarised, light settings): 60 min on 4 vCPUs (AMD EPYC).", "The learned potential PET-OMat, finite-difference Hessian to precondition DFT's relaxation, 2 runs (14 atoms): 8 to 16 s each on 4 vCPUs (AMD EPYC).", "VASP, revTPSS relaxation, 2 runs (14 atoms): 4.4 min (9 k-points, 4 steps) and 6.0 min (36 k-points, 3 steps) on 16 vCPUs (Intel Xeon).", "VASP, revTPSS single point with band energies (14 atoms, 18 k-points, bands at 58 k-points): 9.8 min on 16 vCPUs (AMD EPYC).", "Together these used 9.4 vCPU-hours."]}}